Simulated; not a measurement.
{"material": "amorphous Si₀.₇Zr₀.₃O₂ on monolayer WS₂", "family": "amorphous insulators on monolayer channels", "design": {"channel": "WS2", "host": "Si", "guest": "Zr", "share": 0.3, "nitrogen": 0}, "what": "one periodic stack of amorphous Si₀.₇Zr₀.₃O₂ and monolayer WS₂, with two interfaces", "formula": "W12Zr12H8O84S24Si28", "method": "A stack is periodic, with one perfect trigonal prismatic sheet of 12 formula units between the two faces of a film of the insulator. The film was melted and quenched alone by the learned potential PET-MAD, with every mass set to 25 u, and four hydrogens on each face, which extra anions balance (two H₂O in an oxide). Restraints kept it within 21 Å, the anions apart, and each hydrogen on an anion near its face. That potential, with D3's dispersion, laid the sheet on the film and set the stack's height. Then r²SCAN+rVV10 relaxed its atoms for up to about eight steps at Γ, and r²SCAN at one other k-point lined up the sheet and the film's middle by the potentials at their atoms. The insulator's edges are medians over 6 cells of the glass alone, which PET-MAD quenched and r²SCAN relaxed. They are from PBE0 with 1/ε∞ of exact exchange, in one snapshot of PET-MAD's zero-point and 300 K vibrations. The sheet is cut from the 2H crystal, as r²SCAN+rVV10 relaxes that. Its edges are the free sheet's in HSE06, each moved as spin–orbit coupling moves r²SCAN's. The code is our DFT code, but for the crystal, the spin–orbit shifts and the glass's ε∞, which are VASP's.", "check_against_measurements": {"summary": "This method failed its check, against 20 barriers for holes by photoemission on MoS₂ and WS₂ of one or more layers. A change of insulator was 1.31 eV off (root mean square), where 0.5 was allowed and predicting no change gives 1.28. The values were 1.0 eV off, and the worst, one each of TiO₂ and ZnO, 2.5 eV. Three changes of channel on silica were 0.95 eV off, against 0.57. Six conduction edges by internal photoemission were from 0.4 eV too low to 1.4 eV too high. These figures are from before hydrogen was tethered to the anions in the melt. The channel's gap, which the barrier for electrons subtracts, is unchecked, as are the density, the permittivity and the bonds.", "properties": {}}, "caveats": ["The barriers rest on the dipoles of the film's faces, which the potential and the assumed amount of hydrogen set, and the standard errors leave that out. The potential feels no long-range field, and nothing keeps a film unpolarised. So a stack's barriers are for the film's middle, between faces whose own can differ by 2 eV. An insulator that is grown on a sheet may meet it quite differently, and its screening of the sheet's gap isn't included.", "A stack has a gap if r²SCAN gives it over 0.3 eV at its one k-point. The others are averaged in, and the mean is unsound if they are the majority.", "By our own rule, a cell is partly crystallised if its cations' strongest Bragg peak is over half a perfect crystal's. Glassy ones have 0.15 to 0.4 of it, and some lie between.", "The hybrid's gaps of these glasses can miss those of real films by about 2 eV either way. Silica's is 9.9 eV against a measured 8.9 (Afanas'ev and Stesmans, 2000).", "The quick quench leaves defects in some films, such as molecules of water, or silicon with under four anions."], "against_photoemission": "This very pair wasn't compared. In the check's SiO₂ on monolayer WS₂, the barrier for holes is 0.97 eV above one group's measured value. In the check's SiO₂ on multilayer WS₂, the insulator's conduction edge over the channel's valence edge is 0.59 eV above one group's measured value, and the barrier for holes is 0.85 eV above one group's measured value. This design may miss by another amount.", "this_stack": {"electron_barrier_ev": 2.216, "hole_barrier_ev": 3.884, "r2scan_gap_at_one_k_point_ev": 2.49}, "mean_of_all_stacks": {"electron_barrier_ev": 2.302, "hole_barrier_ev": 3.799, "percent_with_a_gap": 100.0}, "partly_crystallised": false, "strongest_bragg_peak_of_the_cations": 0.25, "closest_pair_across_without_hydrogen": {"atoms": "S–O", "angstrom": 2.95}, "hydrogens_on_no_anion": 0, "oxygens_with_two_or_more_hydrogens": 0, "silicons_with_under_four_anions": 0, "quench_ps": 13.8, "structure_from_learned_potential": {"lattice_angstrom": [[10.97, 0.0, 0.0], [-5.485, 9.5, 0.0], [0.0, 0.0, 27.155]], "sites_fractional": [["W", 0.1589, 0.6515, 0.0583], ["S", 0.8261, 0.3186, 0.0005], ["S", 0.8258, 0.3188, 0.1154], ["W", 0.3261, 0.9856, 0.0579], ["S", 0.9928, 0.6515, 0.0004], ["S", 0.9926, 0.6521, 0.1153], ["W", 0.1587, 0.1517, 0.058], ["S", 0.8263, 0.8185, 0.0003], ["S", 0.8258, 0.8183, 0.1151], ["W", 0.3259, 0.485, 0.0581], ["S", 0.9927, 0.1525, 0.0003], ["S", 0.9926, 0.1524, 0.1156], ["W", 0.4932, 0.8192, 0.0579], ["S", 0.1599, 0.4855, 0.001], ["S", 0.1593, 0.4852, 0.1155], ["W", 0.4923, 0.3179, 0.0571], ["S", 0.1593, 0.9852, 0.0005], ["S", 0.1593, 0.9852, 0.1153], ["W", 0.6596, 0.6513, 0.0577], ["S", 0.3251, 0.3186, 0.0003], ["S", 0.3269, 0.3188, 0.1152], ["W", 0.8264, 0.9858, 0.0579], ["S", 0.4926, 0.6516, 0.0005], ["S", 0.4933, 0.6523, 0.1151], ["W", 0.6596, 0.1518, 0.0578], ["S", 0.3247, 0.818, 0.0012], ["S", 0.3263, 0.8192, 0.1154], ["W", 0.8262, 0.485, 0.058], ["S", 0.4929, 0.1511, 1.0], ["S", 0.493, 0.1527, 0.115], ["W", 0.9927, 0.8184, 0.0579], ["S", 0.6609, 0.4852, 0.0004], ["S", 0.6572, 0.4831, 0.1143], ["W", 0.9925, 0.3183, 0.058], ["S", 0.6598, 0.9856, 0.0005], ["S", 0.6593, 0.9856, 0.1154], ["Si", 0.6525, 0.6576, 0.3153], ["O", 0.3962, 0.5905, 0.7607], ["O", 0.3517, 0.8395, 0.4636], ["Zr", 0.8542, 0.3368, 0.6173], ["O", 0.3462, 0.2862, 0.2426], ["O", 0.6934, 0.8105, 0.2947], ["O", 0.674, 0.3389, 0.6082], ["O", 0.7732, 0.8975, 0.4044], ["Si", 0.511, 0.4417, 0.844], ["Si", 0.8208, 0.6061, 0.6875], ["O", 0.2824, 0.1249, 0.4029], ["Si", 0.3826, 0.0906, 0.6522], ["O", 0.5501, 0.9172, 0.5474], ["O", 0.1513, 0.7569, 0.8484], ["O", 0.0949, 0.3951, 0.4059], ["Si", 0.6777, 0.7376, 0.4219], ["O", 0.9989, 0.1267, 0.7313], ["Zr", 0.0289, 0.4932, 0.74], ["O", 0.3408, 0.0972, 0.5965], ["O", 0.8906, 0.2848, 0.7615], ["O", 0.6721, 0.8956, 0.6197], ["Si", 0.9168, 0.2052, 0.7147], ["Zr", 0.5733, 0.0184, 0.7208], ["Si", 0.383, 0.7129, 0.7348], ["O", 0.1663, 0.9018, 0.5373], ["O", 0.4575, 0.4105, 0.6039], ["O", 0.9468, 0.5118, 0.8081], ["Zr", 0.9821, 0.0337, 0.7962], ["O", 0.0265, 0.9717, 0.3632], ["Zr", 0.4414, 0.7508, 0.5009], ["Si", 0.7683, 0.7012, 0.7932], ["Zr", 0.9203, 0.3143, 0.8408], ["Si", 0.7718, 0.5293, 0.2563], ["O", 0.353, 0.4061, 0.8285], ["O", 0.2464, 0.986, 0.685], ["O", 0.1018, 0.0807, 0.5531], ["O", 0.947, 0.5183, 0.3808], ["O", 0.8772, 0.0835, 0.3344], ["Zr", 0.1412, 0.7817, 0.6762], ["O", 0.7814, 0.6306, 0.3012], ["O", 0.8349, 0.2407, 0.4413], ["Si", 0.0204, 0.6847, 0.8114], ["O", 0.9021, 0.7235, 0.8269], ["O", 0.7926, 0.8576, 0.7876], ["O", 0.5245, 0.4529, 0.9037], ["O", 0.5689, 0.2314, 0.3898], ["O", 0.8866, 0.4984, 0.6874], ["O", 0.1794, 0.8598, 0.3951], ["O", 0.3872, 0.5898, 0.6505], ["O", 0.2285, 0.7574, 0.6129], ["O", 0.0927, 0.4819, 0.3145], ["Si", 0.9403, 0.3957, 0.2889], ["Si", 0.4721, 0.3747, 0.281], ["Si", 0.2461, 0.0754, 0.5485], ["Si", 0.5696, 0.3835, 0.6346], ["O", 0.4724, 0.2514, 0.6721], ["O", 0.813, 0.2886, 0.3299], ["O", 0.5107, 0.8116, 0.6977], ["O", 0.9518, 0.1504, 0.8415], ["O", 0.0524, 0.9474, 0.4557], ["O", 0.8821, 0.6766, 0.5359], ["Si", 0.4348, 0.2539, 0.3893], ["O", 0.5116, 0.5384, 0.2874], ["O", 0.4607, 0.6482, 0.5661], ["O", 0.3575, 0.204, 0.5117], ["O", 0.432, 0.0469, 0.8468], ["O", 0.1489, 0.0225, 0.8085], ["Si", 0.1376, 0.9779, 0.4045], ["Si", 0.4357, 0.366, 0.4905], ["Si", 0.567, 0.1876, 0.8261], ["O", 0.2292, 0.5934, 0.5193], ["O", 0.4765, 0.8678, 0.9078], ["O", 0.4226, 0.3024, 0.334], ["Si", 0.2018, 0.4309, 0.5239], ["Si", 0.7514, 0.574, 0.4974], ["Zr", 0.3594, 0.8367, 0.8485], ["O", 0.2221, 0.4041, 0.5812], ["O", 0.228, 0.6542, 0.7091], ["O", 0.8058, 0.9445, 0.5326], ["O", 0.9949, 0.1355, 0.4242], ["O", 0.8968, 0.4925, 0.2585], ["Si", 0.0927, 0.5177, 0.3735], ["O", 0.6707, 0.5336, 0.6602], ["O", 0.7837, 0.6389, 0.7412], ["O", 0.619, 0.3841, 0.2608], ["O", 0.055, 0.3163, 0.4997], ["O", 0.7616, 0.1034, 0.6929], ["O", 0.7939, 0.1562, 0.5815], ["O", 0.4794, 0.0139, 0.6564], ["O", 0.418, 0.8469, 0.7726], ["O", 0.9122, 0.254, 0.2583], ["Si", 0.9949, 0.2728, 0.4441], ["O", 0.4669, 0.3702, 0.4321], ["O", 0.768, 0.7054, 0.4625], ["O", 0.0244, 0.422, 0.899], ["O", 0.5797, 0.1521, 0.7682], ["O", 0.0816, 0.6783, 0.4701], ["O", 0.1405, 0.4396, 0.7923], ["Zr", 0.96, 0.9013, 0.5189], ["Si", 0.8056, 0.149, 0.3015], ["O", 0.7957, 0.6124, 0.2047], ["O", 0.9486, 0.7434, 0.6602], ["Zr", 0.4649, 0.7899, 0.6223], ["O", 0.9936, 0.3389, 0.6768], ["O", 0.5873, 0.4809, 0.5158], ["Si", 0.3034, 0.5151, 0.8105], ["O", 0.9758, 0.4929, 0.576], ["O", 0.5388, 0.319, 0.8265], ["Si", 0.2091, 0.761, 0.4311], ["O", 0.6477, 0.0328, 0.2851], ["O", 0.3356, 0.637, 0.8496], ["O", 0.6232, 0.5916, 0.8195], ["O", 0.634, 0.6371, 0.3743], ["O", 0.2289, 0.66, 0.3914], ["O", 0.3326, 0.4327, 0.4951], ["O", 0.0671, 0.7122, 0.7525], ["O", 0.7148, 0.231, 0.8531], ["Zr", 0.7709, 0.3562, 0.4089], ["Si", 0.3825, 0.5051, 0.6021], ["Zr", 0.0928, 0.6803, 0.543], ["O", 0.5402, 0.7181, 0.449], ["Si", 0.7181, 0.9891, 0.5695], ["O", 0.7766, 0.4643, 0.4672], ["Si", 0.9169, 0.0204, 0.3812], ["H", 0.5889, 0.0705, 0.2753], ["H", 0.7736, 0.6867, 0.2035], ["H", 0.3606, 0.3104, 0.2081], ["H", 0.629, 0.8463, 0.2942], ["H", 0.4967, 0.5148, 0.9186], ["H", 0.238, 0.0415, 0.8219], ["H", 0.4838, 0.7876, 0.9177], ["H", 0.1119, 0.5097, 0.8997]]}, "structure_after_r2scan": {"lattice_angstrom": [[10.97, 0.0, 0.0], [-5.485, 9.5, 0.0], [0.0, 0.0, 27.155]], "sites_fractional": [["W", 0.1628, 0.6001, 0.0584], ["S", 0.8304, 0.2674, 0.9997], ["S", 0.8299, 0.2672, 0.1155], ["W", 0.3301, 0.9342, 0.0576], ["S", 0.9973, 0.6007, 0.0], ["S", 0.9958, 0.6008, 0.1158], ["W", 0.1631, 0.1007, 0.0576], ["S", 0.8303, 0.7675, 0.9997], ["S", 0.8308, 0.7689, 0.1146], ["W", 0.33, 0.4342, 0.058], ["S", 0.9971, 0.1015, 0.9996], ["S", 0.9968, 0.1009, 0.1155], ["W", 0.4968, 0.768, 0.0579], ["S", 0.164, 0.4346, 0.0004], ["S", 0.1631, 0.4334, 0.116], ["W", 0.497, 0.267, 0.0572], ["S", 0.1637, 0.9343, 0.9997], ["S", 0.1635, 0.9342, 0.1153], ["W", 0.6639, 0.6002, 0.0576], ["S", 0.3296, 0.2676, 0.9999], ["S", 0.3307, 0.2673, 0.1153], ["W", 0.8306, 0.935, 0.0574], ["S", 0.4965, 0.6014, 0.0004], ["S", 0.4977, 0.6011, 0.1156], ["W", 0.6634, 0.1009, 0.0574], ["S", 0.328, 0.7655, 0.0006], ["S", 0.3302, 0.768, 0.1158], ["W", 0.8302, 0.4338, 0.0576], ["S", 0.4967, 0.1004, 0.9994], ["S", 0.4969, 0.1009, 0.1153], ["W", 0.9973, 0.7676, 0.0575], ["S", 0.6646, 0.4337, 0.9997], ["S", 0.6624, 0.4322, 0.1149], ["W", 0.9969, 0.2675, 0.0577], ["S", 0.6638, 0.9344, 1.0], ["S", 0.6639, 0.9348, 0.1154], ["Si", 0.6595, 0.6639, 0.3175], ["O", 0.4019, 0.6124, 0.7611], ["O", 0.346, 0.851, 0.4641], ["Zr", 0.8489, 0.3467, 0.6197], ["O", 0.3347, 0.3047, 0.2448], ["O", 0.7139, 0.8203, 0.2973], ["O", 0.6703, 0.3515, 0.609], ["O", 0.7711, 0.909, 0.4055], ["Si", 0.5121, 0.4585, 0.8436], ["Si", 0.821, 0.6186, 0.6882], ["O", 0.282, 0.1278, 0.4061], ["Si", 0.3779, 0.111, 0.6542], ["O", 0.5454, 0.9333, 0.547], ["O", 0.1533, 0.7774, 0.8472], ["O", 0.087, 0.398, 0.4026], ["Si", 0.6756, 0.7495, 0.4232], ["O", 0.9817, 0.1315, 0.7266], ["Zr", 0.0349, 0.5133, 0.7396], ["O", 0.3337, 0.1152, 0.5985], ["O", 0.8932, 0.3023, 0.7604], ["O", 0.6664, 0.9189, 0.6206], ["Si", 0.9197, 0.2297, 0.7118], ["Zr", 0.5819, 0.0417, 0.7181], ["Si", 0.3908, 0.7369, 0.7359], ["O", 0.16, 0.9145, 0.5403], ["O", 0.4569, 0.4275, 0.6043], ["O", 0.9498, 0.5295, 0.8072], ["Zr", 0.9784, 0.0481, 0.7928], ["O", 0.0263, 0.986, 0.3648], ["Zr", 0.4402, 0.7664, 0.501], ["Si", 0.767, 0.7162, 0.7931], ["Zr", 0.9205, 0.331, 0.8397], ["Si", 0.7544, 0.522, 0.2573], ["O", 0.3542, 0.4272, 0.83], ["O", 0.241, 0.0078, 0.6869], ["O", 0.094, 0.0933, 0.5529], ["O", 0.9447, 0.5304, 0.3816], ["O", 0.8787, 0.1013, 0.3381], ["Zr", 0.146, 0.8042, 0.6777], ["O", 0.7797, 0.6228, 0.3046], ["O", 0.8311, 0.2537, 0.4412], ["Si", 0.0212, 0.7023, 0.811], ["O", 0.9021, 0.7402, 0.8263], ["O", 0.7893, 0.8718, 0.786], ["O", 0.5299, 0.4574, 0.9028], ["O", 0.5661, 0.2469, 0.3886], ["O", 0.8809, 0.507, 0.6887], ["O", 0.1691, 0.8619, 0.395], ["O", 0.3848, 0.6057, 0.6511], ["O", 0.234, 0.7761, 0.6135], ["O", 0.0883, 0.4986, 0.3132], ["Si", 0.9373, 0.406, 0.2871], ["Si", 0.4618, 0.3827, 0.2834], ["Si", 0.2392, 0.0888, 0.5501], ["Si", 0.5691, 0.4008, 0.6351], ["O", 0.4708, 0.2718, 0.6734], ["O", 0.8105, 0.3007, 0.3288], ["O", 0.515, 0.8322, 0.6971], ["O", 0.9507, 0.1659, 0.8381], ["O", 0.0483, 0.9522, 0.457], ["O", 0.8775, 0.6863, 0.5375], ["Si", 0.4281, 0.2627, 0.3902], ["O", 0.514, 0.5496, 0.2909], ["O", 0.4599, 0.6646, 0.5667], ["O", 0.3514, 0.2165, 0.5133], ["O", 0.4302, 0.0691, 0.8426], ["O", 0.1457, 0.0344, 0.802], ["Si", 0.1339, 0.9843, 0.4059], ["Si", 0.4313, 0.3775, 0.4914], ["Si", 0.5671, 0.2083, 0.8223], ["O", 0.2287, 0.6094, 0.5205], ["O", 0.4854, 0.8994, 0.906], ["O", 0.4051, 0.3088, 0.3361], ["Si", 0.2005, 0.4467, 0.5244], ["Si", 0.7481, 0.5856, 0.4985], ["Zr", 0.363, 0.8605, 0.8482], ["O", 0.2209, 0.4193, 0.5816], ["O", 0.2358, 0.6807, 0.7104], ["O", 0.7977, 0.9539, 0.5336], ["O", 0.9906, 0.1435, 0.4286], ["O", 0.8851, 0.4924, 0.2546], ["Si", 0.0881, 0.5265, 0.3728], ["O", 0.6732, 0.5523, 0.6593], ["O", 0.7814, 0.6506, 0.7416], ["O", 0.6033, 0.3779, 0.2649], ["O", 0.054, 0.3365, 0.499], ["O", 0.7676, 0.154, 0.6839], ["O", 0.7922, 0.1745, 0.5785], ["O", 0.4718, 0.0306, 0.6578], ["O", 0.4285, 0.8721, 0.7728], ["O", 0.9158, 0.2634, 0.2591], ["Si", 0.9909, 0.2847, 0.4441], ["O", 0.4595, 0.3787, 0.433], ["O", 0.7639, 0.7195, 0.4653], ["O", 0.0283, 0.4381, 0.8968], ["O", 0.5823, 0.1727, 0.7643], ["O", 0.0765, 0.6882, 0.4724], ["O", 0.1442, 0.4586, 0.7911], ["Zr", 0.9534, 0.9111, 0.5199], ["Si", 0.8077, 0.1608, 0.3023], ["O", 0.7422, 0.5953, 0.2075], ["O", 0.9514, 0.7554, 0.661], ["Zr", 0.457, 0.804, 0.6225], ["O", 0.0109, 0.3687, 0.6773], ["O", 0.5838, 0.4912, 0.5165], ["Si", 0.3064, 0.5364, 0.8106], ["O", 0.9752, 0.508, 0.5796], ["O", 0.5402, 0.3404, 0.821], ["Si", 0.2019, 0.7675, 0.4323], ["O", 0.6549, 0.036, 0.2853], ["O", 0.3356, 0.6599, 0.8486], ["O", 0.6231, 0.6115, 0.8208], ["O", 0.6403, 0.6466, 0.3767], ["O", 0.2234, 0.6648, 0.3939], ["O", 0.3308, 0.4476, 0.4957], ["O", 0.067, 0.7296, 0.7517], ["O", 0.714, 0.2496, 0.8496], ["Zr", 0.7673, 0.3693, 0.4084], ["Si", 0.381, 0.5211, 0.6028], ["Zr", 0.0905, 0.6923, 0.5454], ["O", 0.5354, 0.7296, 0.4484], ["Si", 0.713, 0.0058, 0.5691], ["O", 0.7732, 0.4782, 0.4667], ["Si", 0.9163, 0.0331, 0.3837], ["H", 0.5966, 0.058, 0.265], ["H", 0.8175, 0.6884, 0.1996], ["H", 0.3523, 0.317, 0.21], ["H", 0.654, 0.8603, 0.2924], ["H", 0.5056, 0.5154, 0.9224], ["H", 0.2363, 0.0636, 0.8167], ["H", 0.4987, 0.8242, 0.918], ["H", 0.1159, 0.5251, 0.9004]]}, "definitions": "The barrier for holes is the channel's valence edge less the insulator's, and that for electrons is the insulator's conduction edge less the channel's. By our own rule, the glass's valence edge passes over one filled level for every 20 anions, which in oxides usually puts it 0.2 to 0.7 eV under the highest, and with nitrogen can put it further. Its conduction edge passes over up to as many empty levels that are spread over fewer than ten atoms.", "run_times": ["r²SCAN and HSE06 on the channel in our DFT code, 2 runs (3 to 12 atoms): 22 to 28 s each on 16 vCPUs (AMD EPYC, Intel Xeon).", "melt, quench and vibrations of the glass with PET-MAD, 6 runs (111 atoms): 1,100 to 2,789 s each on 4 vCPUs (AMD EPYC, Intel Xeon).", "r²SCAN relaxation of the glass in our DFT code, 6 runs (111 atoms): 137 to 367 s each on 16 vCPUs (AMD EPYC, Intel Xeon).", "levels of the glass in our DFT code, once with HSE06 and twice with dielectric-dependent PBE0, 6 runs (111 atoms): 236 to 490 s each on 16 vCPUs (AMD EPYC, Intel Xeon).", "melt and quench of the film with PET-MAD, 16 runs (132 atoms): 725 to 1,643 s each on 4 vCPUs (AMD EPYC, Intel Xeon).", "relaxation of the sheet on the film with PET-MAD and D3, 16 runs (168 atoms): 282 to 902 s each on 4 vCPUs (AMD EPYC, Intel Xeon).", "r²SCAN+rVV10 relaxation of the stack in our DFT code, 16 runs (168 atoms): 51 to 141 s each on 16 vCPUs (AMD EPYC, Intel Xeon)."]}